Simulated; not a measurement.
{"formula": "Li2AgSb", "space_group": "F-43m", "property": "band gap", "method": {"name": "HSE06, without phonons or spin–orbit coupling, but for the values that name the coupling", "program": "dft", "known_error": "In our tests on 80 compounds of Cu or Ag, HSE06 missed the measured gap by 0.35 eV on average, and was usually too narrow."}, "notes": ["The change that spin–orbit coupling makes to the gap is from HSE06 made self-consistent with it."], "caution": "The crystal's structure or ground state is in some doubt; see the notes after the results.", "structure": {"cell": {"a": 6.615}, "sites": [["Li", "4a", 0, 0, 0], ["Li", "4c", 0.25, 0.25, 0.25], ["Ag", "4b", 0.5, 0.5, 0.5], ["Sb", "4d", 0.75, 0.75, 0.75]], "relaxed_in": "r²SCAN", "starting_structure": "a measured one from the Crystallography Open Database"}, "values": {"band_gap_eV": 0.84, "gap_type": "direct", "valence_top_at": "Γ", "conduction_bottom_at": "Γ", "least_direct_gap_eV": 0.84, "band_gap_with_spin_orbit_eV": 0.65, "least_direct_gap_with_spin_orbit_eV": 0.65}, "ground_state": {"method": "r²SCAN", "program": "dft", "energy_above_hull_meV_per_atom": 0, "band_gap_eV": 0.66, "band_gap_with_spin_orbit_eV": 0.5, "magnetic_order": "none"}, "notes_on_the_results": {"notes": ["The conduction bands are as low at X, to within 0.01 eV.", "The remaining notes are on the crystal's structure and ground state.", "Learned potentials relaxed some other structures of this formula and put them higher, and DFT didn't calculate them, so one may still be lower."]}, "run_times": {"this_property": ["HSE06 single point with band energies (4 atoms, 6×6×6 k-mesh, bands at 1 k-point): 11 s on 16 vCPUs (AMD EPYC).", "HSE06 single point (4 atoms, 4×4×4 k-mesh): 4 s on 16 vCPUs (AMD EPYC).", "HSE06+SOC single point (4 atoms, 4×4×4 k-mesh): 13 s on 16 vCPUs (AMD EPYC).", "Together these used 7.5 vCPU-minutes."]}}